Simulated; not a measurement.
{"what": "Modifying a surface, as before an etch: added HCl, on 4H-SiC(0001), with one H on each top Si atom", "coverage": "2 HCl molecules in the cell, which is 2.0 per nm², or 1/6 for each (1×1) cell of the unreconstructed face", "series": "The coverage changes, through 1, 2, 3, 4 and 6 in the cell.", "method": "Plane-wave PAW DFT in our DFT code, with a smooth cutoff centred on 570 eV, a Γ-centred 3×3 mesh, a dipole correction, and Gaussian smearing of 0.02 eV, extrapolated to zero. Slabs and gases were relaxed in r²SCAN+rVV10. RPBE, rev-vdW-DF2 and HSE06 are single points on the r²SCAN+rVV10 structures and lattice, and of those only rev-vdW-DF2 has dispersion. The cell keeps the untreated lattice, so a modified layer can be strained. Energies have no zero-point, thermal or spin–orbit terms, and none is a barrier. Each slab's energy had a search for lower electronic states, spin-polarised ones included (a lighter one in HSE06). Each gas is the lowest of a few shapes, in each functional's own lowest spin, which needn't be the measured ground state.", "starting_surface": "C₄₈H₂₄Si₄₈, over 98.3 Å². The slab was cut from the bulk crystal, with 4 bilayers and an H-capped back. The lowest bilayer and its H are held. It ends on a hexagonally stacked bilayer, which is one of this polytype's two sorts of terrace.", "search": "Basin hopping with short anneals, on the learned potentials PET-MAD-XS and PET-MAD-S (1.6), which have no spin, tried 6,110 structures, with the added atoms on the surface, in its bonds and beneath it. From the lowest, 200 more were tried on another learned potential. The lowest structures at a neighbouring coverage (after a further search) and with other added elements were also tried here, first on a learned potential. The surface's own atoms could move, but none was added or lost. A structure didn't count if a molecule had come off (but for a hydride that hydrogen bonds hold), if two like added atoms had bonded, if one lay among the held atoms, or if it stood over 6 Å above the starting top. DFT calculated 19 of them and relaxed 16, with PET-MAD-S choosing the optimiser's steps. The lowest in this cell needn't be the real surface's form, nor one that it can reach.", "known_errors": "This kind's check against measurements passed for structures, and missed for energies and levels. In r²SCAN+rVV10, 25 bond lengths of adatoms on metals, Si and Ge were off by a mean 1.3% (0.03 Å), and the commonest site was right in all 30 layers, though for I on Ni(100) the lowest structure was a rebuilt one, and not the measured overlayer. It overbound H, O, Cl and I on metals by a mean 12% of the bond to the free atom (0.41 eV in 14 cases, against a mark of 8%), and by 28% in the four with a halogen. On those 14, rev-vdW-DF2 erred by 12% and RPBE by 5%. They take the lowest calculated coverage, which can be below the measured one. In r²SCAN+rVV10, eight changes of a work function, ionisation energy or electron affinity were off by a mean 38% (0.51 eV, against a mark of 25%), and 11 of 12 measured signs were right. The largest error was 87% (2.6 eV), for O on diamond, where the search found a rebuilt layer that the real surface needn't have. No binding energy was checked on a semiconductor. Against nine measured enthalpies of reactions among main-group gases, the bare electronic energies were off by a mean 2% (0.16 eV) in r²SCAN+rVV10, 8% in RPBE, 5% in rev-vdW-DF2 and 2% in HSE06. Against four of tungsten's fluorides, which also lack spin–orbit coupling, r²SCAN+rVV10 overbound by a mean 7% (0.9 eV). Removal energies haven't been checked against measurements, and aren't etch rates. They can jump by several eV between coverages, with how well the hole heals. Of about 1,600 whose remaining atoms another calculation also reached, a fifth were over 10% lower with the rest in its lowest known form. RPBE's removal energies can be far below the others'. In one test each on Si, TiN and HfO₂, relaxing the slabs in RPBE at its own volume raised them by 1, 5 and 19% (up to 0.65 eV), which closed under a fifth of that difference. A second search, twice as hard and from another seed, ended over 0.05 eV a cell above or below the first in 3 of 78 plain overlayers, and in 33 of 76 rebuilt layers. Those 33 differed by a median 3% of the mean reaction energy (0.04 eV), and four by over 10%. On the same structures and one k-point, VASP differed from our DFT code by a mean 0.7% in both 173 reaction energies (0.01 eV) and 100 removal energies (0.03 eV). Lower structures can still have been missed. A rebuilt layer's shift of levels depends on the structure that its search ended in, which all the methods share. In 76 such layers a second search moved it by a mean 22% (0.24 eV) in r²SCAN+rVV10, and by up to 2 eV, with a change of sign. It moved 78 plain overlayers' shifts by a mean 4%, and seven of those by 0.05 to 0.5 eV.", "lowest_structure_in_r²SCAN+rVV10": "Back bonds broken in the cell: 3. Added atoms that lie beneath a neighbour: 0. Atoms other than H, N, O, S and halogens that lie over 1.2 Å from the starting places that they best match: 1 Si (up to 3.7 Å; 1 lifted by over 1.5 Å, and at most 2.4). Still whole: 0 of the 2 HCl. New bonds among the surface's own atoms: 1 Si–Si.", "reaction_energies_eV (negative is downhill)": [{"reaction": "HCl(g) → HCl(surface, split or whole)", "mean_from_the_starting_surface": {"r²SCAN+rVV10": -0.59, "RPBE": -0.11, "rev-vdW-DF2": -0.51, "HSE06": -0.35}, "methods_on_its_sign": "they agree", "mean_from_1_to_2_in_the_cell": {"r²SCAN+rVV10": -1.55, "RPBE": -1.0, "rev-vdW-DF2": -1.38, "HSE06": -1.36}}], "taking_off_an_atom": {"about": "The energy to take one atom of the surface into the gas, alone or with ligands from within 5 Å. PET-MAD-S ranked up to 12 unlike atoms that have enough within that reach, mostly with only their own and the nearest others, and DFT relaxed what the easiest of those left behind. That had no further search, so each value is an upper bound on its reaction's energy in this cell. A lone atom was taken from a modified site. Bonds and moves are net changes, since a like atom can drop into the hole. Only these products were tried.", "from_this_surface": [{"leaves_as": "SiH₃(g)", "its_unpaired_electrons_in_r²SCAN+rVV10": 1, "energy_eV": {"r²SCAN+rVV10": 3.21, "RPBE": 2.67, "rev-vdW-DF2": 3.27, "HSE06": 3.05}, "methods_on_the_sign": "they agree", "bonds_cut": {"Si–Si": 1}, "its_ligands": "It had 3 of its 3 ligands already.", "atoms_tried": 12, "largest_move_of_the_rest_Å": 0.06}], "from_the_starting_surface": [{"leaves_as": "SiH(g)", "its_unpaired_electrons_in_r²SCAN+rVV10": 1, "energy_eV": {"r²SCAN+rVV10": 8.94, "RPBE": 7.86, "rev-vdW-DF2": 8.6, "HSE06": 8.72}, "methods_on_the_sign": "they agree", "bonds_cut": {"C–Si": 3, "Si–H": 2}, "net_bonds_gained_by_the_rest": {"C–H": 1}, "its_ligands": "It had 1 of its 1 ligand, but by the net change it left 1 of those behind, and took 1 from other atoms.", "atoms_tried": 1, "largest_move_of_the_rest_Å": 1.93}]}, "the_modified_layer": {"about": "All in r²SCAN+rVV10, as means over each group. For the surface's own atoms, two numbers are the values before and after the modification. Bonds are judged by distance. A back bond joins two of the starting surface's atoms, other than H and terminal groups, and counts as broken once it's 25% longer or another atom has gone into it. ICOHP (more negative for a stronger covalent bond, and not a bond energy) and the bond order ICOBI come from our DFT code's own, still provisional projection, and compare only between bonds of the same elements. Bader's charges are left out where their basins are in doubt. Löwdin's depend on the projection, and show only trends. The starting surface already has atoms like the added ones, so which count as added, here and in the structure, goes only by matching their places, and differs from the net change. That also counts any contact that has only slipped across our limit for a bond, with hardly a move.", "added_atoms": [{"atoms": "2 Cl, bonded to 1 Si", "height_over_those_Å": 2.07, "Bader_charge_e": -0.79, "Löwdin_charge_e": -0.25, "Cl–Si": {"length_Å": 2.071, "ICOHP_eV": -7.37, "ICOBI": 0.86}}, {"atoms": "1 H, bonded to 1 C", "height_over_those_Å": 0.45, "Bader_charge_e": 0.0, "Löwdin_charge_e": 0.18, "H–C": {"length_Å": 1.082, "ICOHP_eV": -9.16, "ICOBI": 0.89}}, {"atoms": "1 H, bonded to 1 Si", "height_over_those_Å": 0.64, "Bader_charge_e": -0.68, "Löwdin_charge_e": -0.06, "H–Si": {"length_Å": 1.481, "ICOHP_eV": -6.13, "ICOBI": 0.97}}], "net_change_in_the_count_of_H_atoms, by_their_bonds_to_atoms_other_than_H": {"H on C": 3, "H on Si": -1}, "lowest_and_highest_added_atom_over_the_starting_top_Å": [-1.67, 1.56], "mean_distance_to_the_nearest_like_added_atom_Å": {"H": 4.51, "Cl": 5.27}, "the_surface's_atoms": [{"atoms": "1 C, bonded to 1 H of the added atoms", "rise_Å": -0.01, "Bader_charge_e": [-2.89, -2.18], "change_of_Löwdin_charge_e": 0.08, "back_bonds_an_atom": {"before": 4.0, "kept": 3.0, "broken": 1.0}, "kept_back_bonds": {"to": "Si", "length_Å": [1.883, 1.869], "ICOHP_eV": [-7.08, -7.28], "ICOBI": [0.839, 0.851]}}, {"atoms": "2 Si, bonded to 1 Cl of the added atoms", "rise_Å": -0.02, "Bader_charge_e": [2.87, 2.94], "change_of_Löwdin_charge_e": 0.18, "back_bonds_an_atom": {"before": 3.0, "kept": 3.0}, "kept_back_bonds": {"to": "C", "length_Å": [1.879, 1.858], "ICOHP_eV": [-7.02, -7.28], "ICOBI": [0.842, 0.832]}}, {"atoms": "1 lifted Si, bonded to 1 H of the added atoms", "rise_Å": 2.41, "Bader_charge_e": [2.87, 2.08], "change_of_Löwdin_charge_e": -0.64, "back_bonds_an_atom": {"before": 3.0, "kept": 0.0, "broken": 3.0, "new": {"Si": 1.0}}}], "broken_back_bonds_in_the_cell": 3}, "levels_eV": {"about": "The edges are the highest filled and lowest empty levels on the mesh, from the vacuum over the top face. The whole slab's are often states of its untreated back, so the upper half's take only levels with a third or more of their weight above about the starting slab's middle, and can jump by 1 eV or more as a level crosses that share. They are a thin slab's, which may be surface states, and aren't the bulk's ionisation energy or electron affinity.", "edges": {"r²SCAN+rVV10": {"before": {"whole_slab": [-6.13, -3.29], "upper_half": [-6.39, -3.29]}, "after": {"whole_slab": [-6.32, -3.53], "upper_half": [-6.62, -3.53]}}, "HSE06": {"before": {"whole_slab": [-6.5, -3.08], "upper_half": [-6.76, -3.08]}, "after": {"whole_slab": [-6.73, -3.35], "upper_half": [-7.03, -3.35]}}}, "rise_of_the_vacuum_level_over_the_held_atoms'_potential": {"r²SCAN+rVV10": 0.19, "RPBE": 0.19, "rev-vdW-DF2": 0.17, "HSE06": 0.23}}, "other_structures": {"others_that_r²SCAN+rVV10_relaxed_to_within_0.01_to_0.2_eV_a_cell": 6}, "structure": {"about": "Relaxed in r²SCAN+rVV10, in Cartesian Å, and without its 60 deepest atoms.", "cell": [[10.652, 0.0, 0.0], [-5.326, 9.225, 0.0], [0.0, 0.0, 30.0]], "added": ["H -0.94 7.02 14.32", "Cl 8.00 1.50 13.33", "Cl 5.29 6.15 13.32", "H 2.22 6.87 11.10"], "others": ["H 0.30 4.94 14.32", "H 1.44 7.03 13.91", "Si 0.18 6.28 13.68", "H -2.63 4.64 12.77", "H 0.08 0.06 12.77", "H 5.25 0.01 12.76", "H 2.65 4.53 12.76", "H 5.29 3.06 12.76", "H 0.04 3.05 12.75", "H 2.66 1.54 12.75", "H -2.67 7.72 12.75", "Si -0.03 6.13 11.32", "Si 0.05 0.03 11.28", "Si -2.65 4.62 11.28", "Si 5.32 3.07 11.28", "Si 5.27 0.03 11.28", "Si 2.66 4.56 11.28", "Si 0.00 3.07 11.27", "Si -2.66 7.70 11.26", "Si 2.66 1.54 11.26", "Si 7.99 1.57 11.26", "Si 5.36 6.13 11.25", "H 3.60 7.69 11.11", "H 2.19 8.49 11.11", "C 7.10 3.09 10.67", "C -0.90 4.60 10.66", "C 4.44 4.62 10.66", "C -3.53 6.14 10.66", "C 9.76 1.53 10.65", "C 4.58 7.69 10.65", "C 7.03 0.12 10.65", "C -0.89 7.69 10.65", "C 1.71 6.03 10.65", "C 4.42 1.56 10.64", "C 1.77 3.05 10.63", "C 1.80 0.01 10.63", "Si 1.77 6.14 8.77", "Si 4.45 7.69 8.77", "Si 7.09 0.01 8.77", "Si -0.89 4.61 8.77", "Si 7.10 3.08 8.77", "Si -0.88 7.68 8.76", "Si 4.44 4.61 8.76", "Si -3.55 6.15 8.76", "Si 9.76 1.54 8.76", "Si 4.43 1.54 8.75", "Si 1.78 0.00 8.75", "Si 1.77 3.07 8.75", "C 2.66 7.69 8.17", "C 7.99 1.54 8.13", "C 5.33 6.15 8.13", "C -2.66 4.61 8.13", "C 5.33 3.08 8.13", "C 0.00 6.15 8.13", "C 0.00 3.07 8.13", "C -2.66 7.68 8.12", "C 5.32 0.00 8.12", "C 2.66 4.61 8.12", "C 0.00 0.00 8.12", "C 2.66 1.54 8.11"]}, "run_times": ["r²SCAN+rVV10 relaxation of the starting surface in our DFT code, with other functionals' single points (120 atoms): 1,669 s on 16 vCPUs (Intel Xeon).", "r²SCAN+rVV10 relaxations of a gas in our DFT code, with other functionals' single points, 3 runs (2 to 4 atoms): 291 to 682 s each on 8 vCPUs (AMD EPYC).", "relaxations with the treatment undone, on the learned potential PET-MAD-S (1.6): 22 s on 16 vCPUs (Intel Xeon Platinum 8488C).", "r²SCAN+rVV10 relaxations of the surfaces that products leave behind, in our DFT code, with other functionals' single points, 3 runs (118 to 120 atoms): 731 to 1,435 s each on 16 vCPUs (AMD EPYC, Intel Xeon).", "HSE06 single points in our DFT code, from r²SCAN+rVV10's states, 2 runs (120 to 124 atoms): 1,717 to 2,014 s each on 32 vCPUs (Intel Xeon).", "HSE06 single points in our DFT code, from r²SCAN+rVV10's states (118 atoms): 40 s on one H100.", "basin hopping on the learned potentials PET-MAD-XS and PET-MAD-S (1.6), 4 runs (124 atoms): 907 to 1,712 s each on 16 vCPUs (AMD EPYC, Intel Xeon).", "random changes to structures, with no calculation: 11 s on 4 vCPUs (AMD EPYC).", "relaxations with a learned potential, and not DFT, 3 runs (124 atoms): 1 to 24 s each on one shared H100.", "r²SCAN+rVV10 relaxations of a coverage's candidates in our DFT code, with other functionals' single points (124 atoms): 1,694 s on 16 vCPUs (AMD EPYC).", "a look for atoms to remove, on the learned potential PET-MAD-S (1.6): 35 s on 16 vCPUs (AMD EPYC)."]}